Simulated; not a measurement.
{"formula": "C4H4N6O7", "space_group": "P-1", "property": "relaxed structure and formation energy", "method": {"name": "r²SCAN+rVV10", "program": "dft", "known_error": "On molecular and organic crystals with hydrogen in our tests, none with a Hubbard U, it put 14 formation energies 0.1 eV per atom below their measured enthalpies, and made volumes 5% too small, on average. Its competing phases and elements may have used any of our builds. Put on one zero, their energies agreed within 0.13 meV per atom in nine of ten, but about one magnetic run in fifty ended in another state."}, "notes": ["The hull is built from a list of measured and predicted phases of these elements, in the same method. Most of those were relaxed by a learned potential and then loosely by DFT, which in a few left the potential's cell as it was.", "The cohesive energy is relative to free atoms, and not to free molecules.", "An organic compound can lie far above the hull and still keep, since its bonds change only over high barriers.", "The groups are judged by their atoms' distances, and leave out bonds to metals.", "A label such as C1 counts that element's sites, in the structure's order.", "The formation energy is relative to graphite, H₂ molecules, O₂ molecules and N₂ molecules.", "Our list of phases has no other structure of this formula, so none was compared.", "In a crystal of molecules, the gap in r²SCAN+rVV10 was typically 35 to 45% narrower than by G₀W₀ in our tests."], "values": {"formation_energy_eV_per_atom": -0.106, "energy_above_hull_meV_per_atom": 731, "cohesive_energy_eV_per_atom": 4.34, "band_gap_eV": 2.75, "gap_is_direct": true, "least_direct_gap_eV": 2.75, "density_g_per_cm3": 1.84, "volume_Å3_per_atom": 10.69, "magnetic_order": "none", "covalent_groups_of_non_metals_per_formula_unit": {"C4H4N6O7": 1}, "dimensions_of_bonding": 0, "is_polar": false, "nearest_neighbours_Å": {"C–H": 1.09, "N–N": 1.12, "C–O": 1.21, "O–N": 1.21, "C–C": 1.5}, "neighbours": {"C1": "1 O at 1.21 Å, 1 N at 1.41 Å and 1 C at 1.50 Å", "C2 and C3": "2 H at 1.09 Å (107° apart) and 2 C at 1.50 to 1.53 Å (C–C–C 110 to 115°)", "C4": "1 C at 1.50 Å and 3 N (1 at 1.53, 1 at 1.54 and 1 at 1.55 Å)", "H1, H2, H3 and H4": "1 C at 1.09 Å", "O1": "1 C at 1.21 Å", "O2, O3, O4, O5, O6 and O7": "1 N at 1.21 Å", "N1": "1 N at 1.24 Å and 1 C at 1.41 Å (N–N–C 114°)", "N2": "2 N at 1.12 and 1.24 Å (174° apart)", "N3": "1 N at 1.12 Å", "N4, N5 and N6": "2 O at 1.21 Å (127 to 128° apart) and 1 C at 1.53 to 1.55 Å"}, "lowest_mixture_of_other_formulas": [{"formula": "CO2", "space_group": "Pa-3", "share_of_atoms": 0.286, "formation_energy_eV_per_atom": -1.384, "structure_is_from": "the Materials Project"}, {"formula": "C3H3O3N3", "space_group": "C2/c", "share_of_atoms": 0.286, "formation_energy_eV_per_atom": -0.711, "structure_is_from": "the Materials Project"}, {"formula": "NH4HCO3", "space_group": "Pccn", "share_of_atoms": 0.238, "formation_energy_eV_per_atom": -0.965, "structure_is_from": "the Materials Project"}, {"formula": "N2", "space_group": "P4_2/mnm", "share_of_atoms": 0.191, "formation_energy_eV_per_atom": -0.047, "structure_is_from": "the Materials Project"}], "energy_above_that_mixture_meV_per_atom": 731}, "measured": ["Measured at 100 K: a = 7.416 Å, b = 7.539 Å, c = 9.035 Å, α = 70.71°, β = 80.10° and γ = 81.60° (Axthammer et al., Dalton transactions, 2016; COD 7041100). The relaxed volume is 4.0% smaller. In the measured cell, the relaxed fractional coordinates put every atom but H within 0.11 Å of its measured place, and every H within 0.25 Å. A measured place of H is often rough, above all where it was found with X-rays, which hardly see H and put it too near the atom that it is bonded to.", "Measured: volume 11.13 Å³/atom (100 K, diffraction)."], "structure": {"cell": {"a": 7.351, "b": 7.442, "c": 8.913, "alpha": 70.71, "beta": 78.85, "gamma": 80.66}, "sites": [["C", "2i", 0.0373, 0.2818, 0.3084], ["C", "2i", 0.1774, 0.42, 0.2156], ["C", "2i", 0.2301, 0.5151, 0.3265], ["C", "2i", 0.3649, 0.663, 0.2479], ["H", "2i", 0.1163, 0.5239, 0.1143], ["H", "2i", 0.1055, 0.5887, 0.3784], ["H", "2i", 0.2971, 0.3394, 0.1648], ["H", "2i", 0.2902, 0.4086, 0.4268], ["O", "2i", 0.0116, 0.761, 0.5474], ["O", "2i", 0.148, 0.8628, 0.0925], ["O", "2i", 0.3095, 0.3413, 0.7738], ["O", "2i", 0.3367, 0.9566, 0.3031], ["O", "2i", 0.4073, 0.6946, 0.4898], ["O", "2i", 0.4144, 0.5536, 0.8438], ["O", "2i", 0.4364, 0.8454, 0.977], ["N", "2i", 0.0293, 0.7927, 0.7943], ["N", "2i", 0.1454, 0.9095, 0.7245], ["N", "2i", 0.2517, 0.0146, 0.6735], ["N", "2i", 0.3118, 0.8046, 0.0896], ["N", "2i", 0.3704, 0.7854, 0.3571], ["N", "2i", 0.4323, 0.4186, 0.7926]], "relaxed_in": "r²SCAN+rVV10", "before_relaxation": {"source": "a measured one from the Crystallography Open Database", "space_group": "P-1", "cell": {"a": 7.416, "b": 7.539, "c": 9.035, "alpha": 70.71, "beta": 80.1, "gamma": 81.6}, "sites": [["C", "2i", 0.0343, 0.2913, 0.3037], ["C", "2i", 0.1718, 0.4299, 0.213], ["C", "2i", 0.2282, 0.5218, 0.3234], ["C", "2i", 0.3617, 0.67, 0.2462], ["H", "2i", 0.119, 0.52, 0.129], ["H", "2i", 0.122, 0.587, 0.3674], ["H", "2i", 0.273, 0.364, 0.17], ["H", "2i", 0.284, 0.425, 0.413], ["O", "2i", 0.0121, 0.7509, 0.5555], ["O", "2i", 0.1461, 0.869, 0.0954], ["O", "2i", 0.3177, 0.3285, 0.7773], ["O", "2i", 0.3405, 0.9584, 0.3011], ["O", "2i", 0.4091, 0.6966, 0.4847], ["O", "2i", 0.4237, 0.5462, 0.8371], ["O", "2i", 0.4264, 0.8429, 0.9774], ["N", "2i", 0.031, 0.7832, 0.7988], ["N", "2i", 0.1441, 0.9047, 0.7238], ["N", "2i", 0.2449, 0.0116, 0.6701], ["N", "2i", 0.3073, 0.8077, 0.091], ["N", "2i", 0.3713, 0.7881, 0.3534], ["N", "2i", 0.4406, 0.4091, 0.7923]]}}, "notes_on_the_results": {"notes": ["DFT reaches this structure both by itself and after a learned potential has taken the relaxation's first steps. No distortion of lower symmetry was looked for, except any that an order of spins or orbitals brings, so the crystal may be unstable against one.", "The strongest bonds, judged by their lengths, form separate C₄H₄O₇N₆ groups, and the shortest contact between those is H–O at 2.23 Å. Between atoms other than H it is O–O at 2.79 Å.", "The relaxed crystal is itself among the listed phases, and the Materials Project or the COD lists a sample in its space group.", "No moments survive from a start with parallel spins.", "The band gap is direct, at the zone-boundary point k = (0.5, 0, 0.5). Here k is in the reciprocal axes of the conventional cell."]}, "run_times": {"relaxation_and_ground_state": ["The learned potential PET-MAD, first guess at the structure, which DFT may not use (42 atoms): 40 s on 4 vCPUs (AMD EPYC).", "r²SCAN+rVV10 single point, 2 runs (42 atoms, 3×3×3 k-mesh, spin-polarised): 11 to 14 s each on 16 vCPUs (Intel Xeon).", "r²SCAN+rVV10 relaxation, 5 runs (42 atoms): from 8 s (3×3×3 k-mesh, 2 steps) to 24 s (100 k-points, 2 steps) on 16 vCPUs, summing to 80 s.", "r²SCAN+rVV10 single point with band energies, 3 runs (42 atoms, 3×3×3 k-mesh): from 8 s (bands at 45 k-points) to 15 s (bands at 93 k-points) on 16 vCPUs, summing to 34 s.", "Together these used 40 vCPU-minutes."]}}